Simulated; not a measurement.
{"formula": "CaMg2F6", "space_group": "C2/m", "property": "infrared spectrum", "method": {"name": "r²SCAN, from the harmonic vibrations at Γ and the Born charges", "program": "dft", "known_error": "In our tests of r²SCAN on 200 measured infrared and Raman lines of 41 crystals, half of the frequencies were within 1.6% and nine in ten within 7%, soft ones worst, but no intensity was compared with a measurement."}, "notes": ["By symmetry, the optical modes are 8Ag + 4Bg, seen in Raman spectra alone; and 4Au + 8Bu, seen in infrared spectra alone.", "Only a few kinds of bond are examined in naming a mode's motion, so it may also stretch others.", "The lines are at their harmonic, transverse frequencies. Stability away from Γ wasn't calculated. Intensities are areas, averaged over directions and for a mole of the formula as it's written. A relative one has the largest as 100, and is null where symmetry forbids the line. Brackets give the direction of the field that is absorbed. Only the main shares of the kinetic energy are given.", "The remaining notes are on the crystal's structure and ground state.", "The gap of a halide in r²SCAN is typically 25 to 35% too narrow, by our tests."], "caution": "Some of these results are doubtful; see the notes after them.", "structure": {"cell": {"a": 9.929, "b": 3.816, "c": 7.023, "beta": 118.04}, "sites": [["Ca", "2a", 0, 0, 0], ["Mg", "4i", 0.1732, 0, 0.5976], ["F", "4i", 0.0158, 0, 0.69], ["F", "4i", 0.2926, 0, 0.4208], ["F", "4i", 0.3482, 0, 0.8833]], "relaxed_in": "r²SCAN", "starting_structure": "a calculated one from the Alexandria database"}, "values": {"infrared_active_lines": 12, "strongest_line_cm-1": 449, "its_intensity_km_per_mol": 489, "total_intensity_km_per_mol": 2359, "highest_polar_longitudinal_frequency_cm-1": 623, "lines": [{"frequency_cm-1": 114, "symmetry": "Bu (⊥ b)", "relative_intensity": 23, "raman_active": false, "kinetic_energy": "F 59%, Ca 36%"}, {"frequency_cm-1": 141, "symmetry": "Ag", "relative_intensity": null, "raman_active": true, "kinetic_energy": "F 86%"}, {"frequency_cm-1": 146, "symmetry": "Bg", "relative_intensity": null, "raman_active": true, "kinetic_energy": "F 99%"}, {"frequency_cm-1": 146, "symmetry": "Au (∥ b)", "relative_intensity": 6, "raman_active": false, "kinetic_energy": "Ca 50%, F 39%"}, {"frequency_cm-1": 185, "symmetry": "Ag", "relative_intensity": null, "raman_active": true, "kinetic_energy": "F 98%"}, {"frequency_cm-1": 198, "symmetry": "Bu (⊥ b)", "relative_intensity": 20, "raman_active": false, "kinetic_energy": "F 79%, Ca 19%"}, {"frequency_cm-1": 215, "symmetry": "Au (∥ b)", "relative_intensity": 6, "raman_active": false, "kinetic_energy": "F 74%, Mg 22%"}, {"frequency_cm-1": 223, "symmetry": "Bu (⊥ b)", "relative_intensity": 27, "raman_active": false, "kinetic_energy": "Ca 50%, F 49%"}, {"frequency_cm-1": 229, "symmetry": "Bg", "relative_intensity": null, "raman_active": true, "kinetic_energy": "F 65%, Mg 35%"}, {"frequency_cm-1": 280, "symmetry": "Ag", "relative_intensity": null, "raman_active": true, "kinetic_energy": "F 77%, Mg 23%"}, {"frequency_cm-1": 292, "symmetry": "Au (∥ b)", "relative_intensity": 78, "raman_active": false, "kinetic_energy": "F 70%, Ca 25%"}, {"frequency_cm-1": 293, "symmetry": "Bg", "relative_intensity": null, "raman_active": true, "kinetic_energy": "F 60%, Mg 40%"}, {"frequency_cm-1": 302, "symmetry": "Bu (⊥ b)", "relative_intensity": 16, "raman_active": false, "kinetic_energy": "F 61%, Mg 31%"}, {"frequency_cm-1": 315, "symmetry": "Ag", "relative_intensity": null, "raman_active": true, "kinetic_energy": "F 67%, Mg 33%"}, {"frequency_cm-1": 335, "symmetry": "Bu (⊥ b)", "relative_intensity": 23, "raman_active": false, "kinetic_energy": "F 64%, Ca 34%"}, {"frequency_cm-1": 365, "symmetry": "Ag", "relative_intensity": null, "raman_active": true, "kinetic_energy": "F 99%"}, {"frequency_cm-1": 389, "symmetry": "Ag", "relative_intensity": null, "raman_active": true, "kinetic_energy": "Mg 60%, F 40%"}, {"frequency_cm-1": 401, "symmetry": "Bu (⊥ b)", "relative_intensity": 8, "raman_active": false, "kinetic_energy": "F 83%"}, {"frequency_cm-1": 433, "symmetry": "Bu (⊥ b)", "relative_intensity": 99, "raman_active": false, "kinetic_energy": "F 61%, Mg 38%", "motion": "stretches Mg–F"}, {"frequency_cm-1": 449, "symmetry": "Bu (⊥ b)", "relative_intensity": 100, "raman_active": false, "kinetic_energy": "Mg 67%, F 32%", "motion": "stretches Mg–F"}, {"frequency_cm-1": 486, "symmetry": "Ag", "relative_intensity": null, "raman_active": true, "kinetic_energy": "F 53%, Mg 47%", "motion": "stretches Mg–F"}, {"frequency_cm-1": 497, "symmetry": "Ag", "relative_intensity": null, "raman_active": true, "kinetic_energy": "F 81%, Mg 19%", "motion": "stretches Mg–F"}, {"frequency_cm-1": 518, "symmetry": "Au (∥ b)", "relative_intensity": 76, "raman_active": false, "kinetic_energy": "F 61%, Mg 39%", "motion": "stretches Mg–F"}, {"frequency_cm-1": 564, "symmetry": "Bg", "relative_intensity": null, "raman_active": true, "kinetic_energy": "F 76%, Mg 24%", "motion": "stretches Mg–F"}]}, "ground_state": {"method": "r²SCAN", "program": "dft", "energy_above_hull_meV_per_atom": 41, "magnetic_order": "none"}, "notes_on_the_results": {"notes": ["The second strongest line, at 433 cm⁻¹, is 99% as strong as the strongest, so a small error could make them change places.", "The Born charges, as means over directions and each element's atoms, are 2.31 for Ca, 1.96 for Mg and −1.04 for F. A line's dipole needn't follow from the mean Born charges, since their principal values run from −1.35 to −0.73 for F."]}, "run_times": {"this_property": ["r²SCAN DFPT Γ-point phonons, permittivity and Born charges with their ground state (9 atoms, 100 k-points, further k-points of its own for the field's response): 30 s on 4 vCPUs (Intel Xeon 6975P-C)."]}}